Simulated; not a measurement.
{"formula": "RbK3In2Br6", "space_group": "C2/m", "property": "effective masses", "method": {"name": "r²SCAN+rVV10 without spin–orbit coupling or phonons, as the bare bands' conductivity masses, averaged over each edge's carriers at 300 K", "program": "The DFT code and BoltzTraP2 26.3.1", "known_error": "We have no test on bands as narrow as its holes', whose masses depend strongly on the functional, and whose real carriers often hop as small polarons, while in our tests the electrons' masses of 12 semiconductors were 8% off HSE06's."}, "notes": ["A carrier's mass is the harmonic mean over directions.", "The distance to the next band is the least at one k-point, among the states within 0.1 eV of the edge.", "Spin–orbit coupling on its heavy atoms can change the masses markedly.", "Coordinates of k are in the reciprocal axes of the conventional cell.", "The remaining notes are on the crystal's structure and ground state.", "The gap of a halide in r²SCAN+rVV10 is typically 25 to 35% too narrow, by our tests."], "structure": {"cell": {"a": 20.42, "b": 4.653, "c": 9.38, "beta": 104.08}, "sites": [["Rb", "2a", 0, 0, 0], ["K", "2c", 0, 0, 0.5], ["K", "4i", 0.3332, 0, 0.168], ["In", "4i", 0.3324, 0, 0.6655], ["Br", "4i", 0.1661, 0, 0.5857], ["Br", "4i", 0.1701, 0, 0.0816], ["Br", "4i", 0.4989, 0, 0.2594]], "relaxed_in": "r²SCAN+rVV10", "starting_structure": "a calculated one from the Alexandria database"}, "values": {"electron_mass_mₑ": 0.62, "electron_masses_by_direction_mₑ": {"along b": 0.4, "at 23° from the normal to the ab plane": 0.65, "along [10−1]": 1.3}, "electron_density_of_states_mass_mₑ": 0.65, "effective_density_of_conduction_states_at_300_K_per_cm3": 1.3e+19, "conduction_bottom_at": "zone-boundary point k = (1, 0, −0.5)", "distance_to_the_next_conduction_band_eV": 0.12, "hole_mass_mₑ": 5.3, "hole_masses_by_direction_mₑ": {"at 25° from [10−1]": 3.2, "at 16° from [101]": 7.4, "along b": 8.2}, "hole_density_of_states_mass_mₑ": 7.5, "effective_density_of_valence_states_at_300_K_per_cm3": 5.2e+20, "valence_top_at": "zone-boundary point k = (1, 0, −0.5)", "distance_to_the_next_valence_band_eV": 0.0}, "ground_state": {"method": "r²SCAN+rVV10", "program": "dft", "energy_above_hull_meV_per_atom": 37, "magnetic_order": "none"}, "run_times": {"this_property": ["r²SCAN+rVV10 single point with band energies, 5 runs (12 atoms, 24 k-points): from 10 s (bands at 280 k-points) to 36 s (bands at 257 k-points) on 16 vCPUs, summing to 2.1 min.", "r²SCAN+rVV10 single point with band energies (12 atoms, 24 k-points, bands at 10 k-points): 10 s on 4 vCPUs (Intel Xeon).", "BoltzTraP2, band interpolation and Boltzmann transport (12 atoms, 4 bands, 551 irreducible k-points): 15 s on 4 vCPUs (Intel Xeon).", "Together these used 36 vCPU-minutes."]}}